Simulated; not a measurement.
{"formula": "C9H10N4S2", "space_group": "P-1", "property": "point defect", "of": {"defect": "Si on N's site", "site_is_one_of": [["N", "2i", 0.2241, 0.1044, 0.5072], ["N", "2i", 0.2768, 0.4875, 0.9667], ["N", "2i", 0.3879, 0.2851, 0.8668], ["N", "2i", 0.4437, 0.1064, 0.6566]]}, "method": {"name": "HSE06 supercell at one k-point, with the atoms held where r²SCAN+rVV10 left them after a search in PBEsol, and corrected for its size", "program": "VASP 6.6.1, with our DFT code for the band gap and the permittivities, and pydefect 0.10.1 for the correction"}, "notes": ["Only the nearest neighbours are listed, so longer bonds may be left out.", "The remaining notes are on the crystal's structure and ground state.", "In a crystal of molecules, the gap in r²SCAN+rVV10 was typically 35 to 45% narrower than by G₀W₀ in our tests."], "caution": "Some of these results are doubtful; see the notes after them.", "values": {"host_band_gap_eV": 4.21, "stable_charges": [1, 0, -1], "transition_levels": [{"charges": "+1/0", "above_valence_band_eV": 1.34, "below_conduction_band_eV": 2.87}, {"charges": "0/-1", "above_valence_band_eV": 2.47, "below_conduction_band_eV": 1.74}]}, "structure": {"cell": {"a": 6.81, "b": 9.19, "c": 9.471, "alpha": 68.49, "beta": 72.32, "gamma": 73.67}, "sites": [["C", "2i", 0.0264, 0.176, 0.4811], ["C", "2i", 0.0875, 0.7186, 0.4414], ["C", "2i", 0.1881, 0.3624, 0.0768], ["C", "2i", 0.205, 0.0777, 0.0789], ["C", "2i", 0.2578, 0.2393, 0.0133], ["C", "2i", 0.2644, 0.1551, 0.607], ["C", "2i", 0.2729, 0.6456, 0.9447], ["C", "2i", 0.3871, 0.7151, 0.8038], ["C", "2i", 0.3945, 0.4344, 0.8433], ["H", "2i", 0.0308, 0.856, 0.5962], ["H", "2i", 0.0883, 0.3717, 0.1871], ["H", "2i", 0.0948, 0.063, 0.1918], ["H", "2i", 0.1328, 0.0578, 0.0004], ["H", "2i", 0.1859, 0.6993, 0.035], ["H", "2i", 0.2437, 0.6504, 0.4458], ["H", "2i", 0.3441, -0.0162, 0.0932], ["H", "2i", 0.4147, 0.8356, 0.7585], ["H", "2i", 0.4626, 0.1632, 0.7251], ["H", "2i", 0.4306, 0.958, 0.4016], ["N", "2i", 0.2241, 0.1044, 0.5072], ["N", "2i", 0.2768, 0.4875, 0.9667], ["N", "2i", 0.3879, 0.2851, 0.8668], ["N", "2i", 0.4437, 0.1064, 0.6566], ["S", "2i", 0.0573, 0.2968, 0.6726], ["S", "2i", 0.5057, 0.5845, 0.6939]], "relaxed_in": "r²SCAN+rVV10", "starting_structure": "a measured one from the Crystallography Open Database"}, "ground_state": {"method": "r²SCAN+rVV10", "program": "our DFT code", "energy_above_hull_meV_per_atom": 216, "magnetic_order": "none"}, "notes_on_the_results": {"notes": ["Charges from +1 to −1 were calculated, in a supercell of 100 atoms whose images lie 9.8 Å apart. There, at one mean-value k-point, away from Γ, VASP relaxed eleven defect structures with PBEsol, and then, with r²SCAN+rVV10, the best at each charge that the defect held. A relaxation stops, often at its first step in the second functional, once it is predicted to gain under 4 meV more in the first or 8 meV in the second, and that gain is counted. One that runs out of steps may have up to 50 meV left. The size correction (after Kumagai and Oba) uses a static permittivity of 3.4 to 3.9 by axis. Of the four sites that N has, only three were calculated.", "VASP then ran HSE06 on three of the defect's structures and on the perfect cell, with the atoms held. Those are the states that were stable in r²SCAN or might become so, and the hybrid hasn't tested any other charge. The valence-band top is the perfect cell's highest level, moved by r²SCAN's step from its k-point to the true top, and the gap of 4.2 eV is HSE06's by our DFT code.", "As the Fermi level rises through the gap, the defect's charge goes from +1 to 0, then −1. (+1/0) lies 1.34 eV above the valence-band top and 2.87 eV below the conduction-band bottom. (0/−1) lies 2.47 eV above the valence-band top and 1.74 eV below the conduction-band bottom.", "Counting from the valence-band top, the study from r²SCAN+rVV10's energies, in the same gap, has (+1/0) at 1.17 eV; (0/−1) at 2.41 eV.", "At a charge of −1, it has 3 C at 1.79 to 1.83 Å, where N had 3 C at 1.38 Å, and lies 0.4 Å off the site, and one H atom has moved 1.3 Å off its site. At a charge of 0, with one unpaired electron and 57% of the atoms' spin on three C and one Si, it has 4 C at 1.82 to 2.12 Å, where N had 3 C at 1.38 Å, and lies 0.8 Å off the site, and one H atom has moved 1.1 Å off its site. At a charge of +1, it has 4 C at 1.82 to 2.01 Å, where N had 3 C at 1.38 Å, and lies 0.8 Å off the site, and one H atom has moved 1.1 Å away from the defect's site.", "At a charge of +1, HSE06 leaves a force of 0.8 eV/Å, net of any in the perfect cell, on an atom, so that state might gain up to some tenths of an eV by relaxing.", "It didn't settle on every site, so a lower one may have been missed.", "HSE06 often makes so wide a gap too narrow, by a few tenths of an eV or, in the widest, by over 2 eV, so levels may lie further from one edge or both than is given, and one just inside the true gap may be missed."], "on_the_method": {"known_error": "Only two deep acceptors' levels were checked, which were 0.06 and 0.13 eV deeper than measured."}}, "run_times": {"this_property": ["Our DFT code, r²SCAN single point, 2 runs (50 atoms): 9 s (24 k-points) and 13 s (80 k-points) on 16 vCPUs (AMD EPYC).", "Our DFT code, r²SCAN single point with band energies, 4 runs (50 atoms): from 9 s (45 k-points, bands at 4 k-points) to 25 s (24 k-points, bands at 93 k-points) on 16 vCPUs (AMD EPYC), summing to 61 s.", "Our DFT code, HSE06 single point with band energies (50 atoms, 12 k-points, bands at 3 k-points): 2.4 min on 16 vCPUs (AMD EPYC).", "Our DFT code, r²SCAN DFPT Γ-point phonons, permittivity and Born charges with their ground state (50 atoms, 24 k-points, further k-points of its own for the field's response): 99 s on 16 vCPUs (AMD EPYC).", "pydefect, finite-size charge corrections, 12 runs: 2 to 3 s each on 4 vCPUs, summing to 26 s.", "Its runs, timed or not, include those on the perfect crystal, and the semilocal search for the defect's structures."]}}